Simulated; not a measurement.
{"formula": "AgZnGaSe3", "space_group": "Cm", "property": "surface energy and band edges", "of": {"face": "(0 1 0)", "termination": "AgZnGaSe3, with AgZnGaSe3 at 1.99 Å beneath it as cut"}, "method": {"name": "r²SCAN+rVV10 on a slab, with HSE06 for the band edges that are marked so", "program": "dft", "known_error": "In our tests on ten faces, ionisation energies were on average 0.4 eV off in HSE06 and 0.8 in r²SCAN, and up to 1.1 and 1.7 too low (MgO), and seven faces' affinities 0.3 and 0.4 eV off on average, and up to 0.9 and 1.2; the surface energy is untested."}, "notes": ["The cut breaks 2.8 Ag–Se (2.63 Å), 2.8 Ga–Se (2.47 Å) and 2.8 Zn–Se (2.44 Å) bonds per nm², for the two new faces together.", "The slab is bare and stoichiometric. A learned potential (PET-OMat) chose its cut and starting positions, from which r²SCAN+rVV10 relaxed it, with its middle held. A reconstruction may have been missed.", "The remaining notes are on the crystal's structure and ground state.", "r²SCAN+rVV10 puts Cu's and Ag's filled d levels too high, so such a compound's gap is typically 0.6 to 1.1 eV too narrow, and can close."], "values": {"surface_energy_J_per_m2": 0.44, "ionisation_energy_eV": 5.29, "electron_affinity_eV": 4.74, "ionisation_energy_hse06_eV": 5.65, "electron_affinity_hse06_eV": 4.51, "gap_at_face_eV": 0.55, "tensile_surface_stress_averaged_over_directions_N_per_m": 0.7, "outer_atoms_move_out_from_slab_middle_A": {"Ag": -0.6, "Se": {"least": 0.03, "greatest": 0.53}, "Zn": -0.54, "Ga": -0.53}}, "structure": {"cell": {"a": 13.524, "b": 3.984, "c": 5.9, "beta": 116.03}, "sites": [["Ag", "2a", 0, 0, 0], ["Zn", "2a", 0.3318, 0, 0.345], ["Ga", "2a", 0.6635, 0, 0.6589], ["Se", "2a", 0.1752, 0, 0.9169], ["Se", "2a", 0.4972, 0, 0.2873], ["Se", "2a", 0.8212, 0, 0.5713]], "relaxed_in": "r²SCAN+rVV10", "starting_structure": "a calculated one, made by putting other elements into a structure from the Materials Project or the Crystallography Open Database and relaxing it with the learned potential PET-OMat", "slab": {"atoms": 54, "thickness_A": 17.9, "surface_cell": {"a": 5.9, "b": 12.15, "gamma": 90.2}}}, "ground_state": {"method": "r²SCAN+rVV10", "program": "dft", "energy_above_hull_meV_per_atom": 21, "magnetic_order": "none"}, "run_times": {"this_property": ["The learned potential PET-OMat, first guess at the structure, which DFT may not use (6 atoms): 7 s on 4 vCPUs (AMD EPYC).", "The learned potential PET-OMat, screening and relaxations of candidate slabs, 5 runs (at most 128 atoms): from 35 s (1 face) to 3.1 min (14 faces) on 16 vCPUs, summing to 6.0 min.", "r²SCAN+rVV10 relaxation in a fixed cell (36 atoms, 8 k-points, cell with vacuum, 5 steps): 5 s on one H100 GPU.", "r²SCAN+rVV10 relaxation in a fixed cell (54 atoms, 8 k-points, cell with vacuum, 5 steps): 89 s on 16 vCPUs (AMD EPYC).", "r²SCAN+rVV10 single point, 7 runs: from 16 s (6 atoms, 204 k-points) to 3.7 min (36 atoms, 15 k-points, cell with vacuum) on 4 vCPUs, summing to 7.9 min.", "r²SCAN+rVV10 single point, 21 runs: from 21 s (12 atoms, 112 k-points) to 7.0 min (72 atoms, 50 k-points, cell with vacuum) on 16 vCPUs (AMD EPYC), summing to 37 min.", "r²SCAN+rVV10 single point with band energies (54 atoms, 15 k-points, bands at 22 k-points, cell with vacuum): 2.8 min on 16 vCPUs (AMD EPYC).", "r²SCAN+rVV10 single point with band energies, 2 runs (6 atoms, 135 k-points, bands at 1 k-point): 17 s each on 4 vCPUs (AMD EPYC).", "HSE06 single point with band energies (6 atoms, 135 k-points, bands at 1 k-point): 52 s on 16 vCPUs (Intel Xeon).", "HSE06 single point (36 atoms, 6 k-points, cell with vacuum): 21 min on 16 vCPUs (AMD EPYC).", "Together these used 19 vCPU-hours and 5 s of an H100.", "These runs were for 8 cuts of its faces together."]}}